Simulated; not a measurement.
{"formula": "MnIn4SnS8", "space_group": "R3m", "property": "surface energy and work function", "of": {"face": "(1 0 -1 1)", "terminations": ["Sn, with S at 1.36 Å beneath it as cut", "In, with In at 0.93 Å and 4 S at 1.79 Å beneath it as cut"]}, "method": {"name": "r²SCAN on a slab", "program": "dft", "known_error": "In our r²SCAN tests on four faces of Fe and Ni, work functions were 0.25 to 1.0 eV too low, and Fe's mean surface energy matched measurement; other magnets' are untested."}, "notes": ["The slab was started in the crystal's magnetic order, and no other was tried at the face.", "The surface stress is rough: in our test on one face of a metal, it went from 0.8 to 1.9 N/m with the mesh and the thickness.", "The moments are sizes, for each element's outermost atoms, however deep those lie. Each is within a sphere whose radius is about 0.4 of its atom's shortest bond, so a change in that bond at the face changes the value by that alone.", "The cut breaks 7.8 In–S (2.55 to 2.64 Å), 1.9 In–Sn (3.20 Å) and 1.9 Sn–S (2.58 Å) bonds per nm², besides 3.9 Sn–S (3.32 Å) contacts, for the two new faces together.", "The slab's two sides differ, so its energy and stress are their means, and any pair of numbers is in the order of the terminations.", "The slab is bare and stoichiometric. A learned potential (PET-OMat) chose its cut and starting positions, from which r²SCAN relaxed it, with its middle held. A reconstruction may have been missed, and no other thickness was tried.", "The values leave out spin–orbit coupling.", "The remaining notes are on the crystal's structure and ground state.", "Without a U, r²SCAN can turn an insulating sulfide or selenide with moments into a metal, as r²SCAN did GaV₄S₈ in our tests, though most such metals had no gap in HSE06 either.", "r²SCAN can give a metal moments that are too large, or that the real one lacks, and can choose the wrong order."], "caution": "Some of these results are doubtful; see the notes after them.", "structure": {"cell": {"a": 7.693, "c": 18.889}, "sites": [["Mn", "3a", 0, 0, 0], ["In", "3a", 0, 0, 0.3669], ["In", "9b", 0.1572, 0.8428, 0.8292], ["Sn", "3a", 0, 0, 0.5362], ["S", "3a", 0, 0, 0.2329], ["S", "3a", 0, 0, 0.7519], ["S", "9b", 0.1537, 0.8463, 0.0807], ["S", "9b", 0.1816, 0.8184, 0.5836]], "relaxed_in": "r²SCAN", "starting_structure": "a calculated one from the Alexandria database", "slab": {"atoms": 28, "thickness_A": 12.6, "surface_cell": {"a": 7.71, "b": 7.71, "gamma": 120.1}}}, "values": {"mean_surface_energy_J_per_m2": 0.41, "work_function_eV": [5.55, 4.47], "mean_tensile_surface_stress_averaged_over_directions_N_per_m": 1.1, "outer_atoms_move_out_from_slab_middle_A": [{"Sn": -0.59}, {"In": 0.15}], "moment_within_spheres_of_topmost_atoms_μB": [{"Mn": 3.7}, {"Mn": 4.16}], "their_moment_within_spheres_in_the_crystal_μB": [{"Mn": 4.28}, {"Mn": 4.28}]}, "ground_state": {"method": "r²SCAN", "program": "dft", "energy_above_hull_meV_per_atom": 64, "magnetic_order": "ferromagnetic", "kind_of_order_is_decided_in_this_method": false}, "notes_on_the_results": {"notes": ["Relaxing forms new Sn–S bonds of 2.52 Å in place of severed ones.", "It moves Sn atoms by up to 1.7 Å, so the values are of a face that has rearranged, and may no longer end as it was cut.", "The slab has a gap of 0.11 eV, at whose middle the Fermi level is taken.", "Another cut of this face gives 0.4 J/m², as the mean of its two sides.", "The remaining notes are on the crystal's structure and ground state.", "The crystal's relaxation moved far from the starting structure.", "The magnetic order is undecided, since the orders that were compared may have ended in different structures or states."]}, "run_times": {"this_property": ["The learned potential PET-OMat, first guess at the structure, which DFT may not use (14 atoms): 8 s on 4 vCPUs (Intel Xeon).", "The learned potential PET-OMat, screening and relaxations of candidate slabs, 3 runs (at most 96 atoms): from 82 s (1 face) to 4.1 min (12 faces) on 16 vCPUs (AMD EPYC), summing to 7.2 min.", "r²SCAN relaxation in a fixed cell, 6 runs (spin-polarised, cell with vacuum): from 66 s (28 atoms, 25 k-points, 7 steps) to 4.7 min (56 atoms, 15 k-points, 6 steps) on 16 vCPUs, summing to 16 min.", "r²SCAN single point, 11 runs (spin-polarised): from 43 s (28 atoms, 64 k-points, cell with vacuum) to 6.8 min (56 atoms, 64 k-points, cell with vacuum) on 16 vCPUs, summing to 35 min.", "r²SCAN single point with band energies (28 atoms, 64 k-points, bands at 13 k-points, spin-polarised, cell with vacuum): 94 s on 16 vCPUs (AMD EPYC).", "Together these used 16 vCPU-hours.", "These runs were for 6 cuts of its faces together."]}}